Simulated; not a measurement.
{"formula": "Tl3Bi2CrS6", "space_group": "C2/m", "property": "relaxed structure and formation energy", "method": {"name": "r²SCAN+rVV10", "program": "dft"}, "notes": ["A learned potential took the relaxation's first steps, and DFT finished it. No distortion of lower symmetry was looked for, except any that an order of spins or orbitals brings, so the crystal may be unstable against one.", "The values with spin–orbit coupling rest on a further run, with no atom moved and the spins started along c. All the others leave it out. In our tests on four compounds of Pb, formation energies lay 0.12 eV per atom below measured enthalpies on average without the coupling, and 0.03 below with it.", "The hull is built from a list of measured and predicted phases of these elements, in the same method. Most of those were relaxed by a learned potential and then loosely by DFT, which in a few left the potential's cell as it was.", "In our tests the cohesive energies of 22 transition metals missed by 0.4 eV per atom on average, and a compound carries its elements' errors in proportion.", "Without spin–orbit coupling, which lowers free atoms of Tl, Pb, Bi and Po, the cohesive energy is too high.", "A label such as Tl1 counts that element's sites, in the structure's order.", "Our list of phases has no other structure of this formula, so none was compared.", "Its gap is called direct or indirect in the zone of the magnetic cell, which is twice as large as the crystal's primitive cell and folds its bands.", "Its two gaps alone don't show whether spin–orbit coupling has inverted the bands.", "Without spin–orbit coupling, the gap in r²SCAN+rVV10 of a compound of Pb, Bi or Po can be far wider than the real one, as it is in PbTe and Bi₂Te₃.", "With spin–orbit coupling a gap in r²SCAN+rVV10 is usually too narrow, unless the bands are inverted, so it needn't be nearer the real one than the gap without.", "r²SCAN+rVV10 can choose the wrong magnetic order, or give one to a crystal that really has none."], "values": {"formation_energy_eV_per_atom": -0.587, "energy_above_hull_meV_per_atom": 35, "cohesive_energy_eV_per_atom": 3.45, "band_gap_eV": 0.98, "gap_is_direct": false, "least_direct_gap_eV": 1.1, "density_g_per_cm3": 7.19, "volume_Å3_per_atom": 24.54, "magnetic_order": "antiferromagnetic", "kind_of_order_is_decided_in_this_method": true, "net_moment_μB_per_formula_unit": 0.0, "formation_energy_with_spin_orbit_eV_per_atom": -0.498, "band_gap_with_spin_orbit_eV": 0.68, "dimensions_of_bonding": 3, "is_polar": false, "nearest_neighbours_Å": {"Cr–S": 2.46, "Bi–S": 2.79, "Tl–S": 3.11}, "neighbours": {"Tl1": "6 S (4 at 3.12 and 2 at 3.31 Å)", "Tl2": "6 S (4 at 3.11 and 2 at 3.32 Å)", "Bi": "6 S (2 at 2.79, 2 at 2.80 and 2 at 2.85 Å) [BiS₆ octahedron, angles 77 to 97°]", "Cr": "6 S (4 at 2.46 and 2 at 2.51 Å) [CrS₆ octahedron]", "S1": "1 Cr at 2.51 Å, 2 Bi at 2.85 Å and 3 Tl (2 at 3.11 and 1 at 3.31 Å)", "S2": "1 Cr at 2.46 Å, 2 Bi at 2.79 and 2.80 Å and 3 Tl (1 at 3.11, 1 at 3.12 and 1 at 3.32 Å)"}, "shortest_distances_of_other_pairs_Å": {"Tl–Tl": 3.81, "Bi–Bi": 3.91, "Bi–Cr": 3.91}, "lowest_mixture_of_other_formulas": [{"formula": "TlBiS2", "space_group": "R-3m", "share_of_atoms": 0.444, "formation_energy_eV_per_atom": -0.502, "structure_is_from": "the Materials Project"}, {"formula": "Tl4Bi2S5", "space_group": "Pnma", "share_of_atoms": 0.306, "formation_energy_eV_per_atom": -0.49, "structure_is_from": "the Materials Project"}, {"formula": "TlCr3S5", "space_group": "C2/m", "share_of_atoms": 0.25, "formation_energy_eV_per_atom": -0.998, "structure_is_from": "the Materials Project"}], "energy_above_that_mixture_meV_per_atom": 35}, "structure": {"cell": {"a": 6.847, "b": 11.73, "c": 7.658, "beta": 106.78}, "sites": [["Tl", "2a", 0, 0, 0], ["Tl", "4g", 0, 0.3245, 0], ["Bi", "4h", 0, 0.1667, 0.5], ["Cr", "2d", 0, 0.5, 0.5], ["S", "4i", 0.2738, 0, 0.7068], ["S", "8j", 0.2105, 0.3522, 0.6934]], "relaxed_in": "r²SCAN+rVV10", "before_relaxation": {"source": "a calculated one from the Alexandria database", "space_group": "C2/m", "cell": {"a": 6.914, "b": 11.885, "c": 7.741, "beta": 106.91}, "sites": [["Tl", "2a", 0, 0, 0], ["Tl", "4g", 0, 0.3267, 0], ["Bi", "4h", 0, 0.1668, 0.5], ["Cr", "2d", 0, 0.5, 0.5], ["S", "4i", 0.2736, 0, 0.7021], ["S", "8j", 0.2095, 0.3532, 0.6915]]}}, "notes_on_the_results": {"notes": ["Through its 6 S, each Tl shares edges with 6 Tl, 4 Bi and 2 Cr, and corners with 4 Bi and 2 Cr. Through its 6 S, Bi shares edges with 6 Tl, 3 Bi and 3 Cr, and corners with 6 Tl. Through its 6 S, Cr shares edges with 6 Tl and 6 Bi, and corners with 6 Tl.", "The formation energy is relative to hcp Tl, rhombohedral Bi, antiferromagnetic bcc Cr and orthorhombic S₈."], "on_the_method": {"known_error": "On compounds with a large volume per atom in our tests, it missed measured formation enthalpies by 0.06 eV per atom and volumes by 1.7% on average. Its competing phases and elements may have used any of our builds. Put on one zero, their energies agreed within 0.13 meV per atom in nine of ten, but about one magnetic run in fifty ended in another state."}}, "run_times": {"relaxation_and_ground_state": ["The learned potential PET-OMat, first guess at the structure, which DFT may not use (12 atoms): 12 s on 4 vCPUs (AMD EPYC).", "r²SCAN+rVV10 single point, 2 runs (12 atoms): 10 s (63 k-points, light settings) and 22 s (32 k-points, spin-polarised) on 4 vCPUs (Intel Xeon).", "r²SCAN+rVV10 single point, 11 runs (spin-polarised): from 9 s (12 atoms, 84 k-points, light settings) to 30 s (24 atoms, 40 k-points, light settings) on 16 vCPUs (Intel Xeon), summing to 2.9 min.", "r²SCAN+rVV10 relaxation, 4 runs (spin-polarised): from 20 s (12 atoms, 160 k-points, 2 steps) to 36 s (24 atoms, 80 k-points, 5 steps) on 16 vCPUs (Intel Xeon), summing to 1.9 min.", "r²SCAN+rVV10 single point with band energies, 4 runs (24 atoms, spin-polarised): from 18 s (12 k-points, bands at 10 k-points) to 66 s (80 k-points, bands at 47 k-points) on 16 vCPUs (Intel Xeon), summing to 3.2 min.", "r²SCAN+rVV10+SOC single point with band energies, 2 runs (24 atoms, 12 k-points): 38 s (bands at 10 k-points) and 62 s (with a search for the band edges over many further k-points) on 16 vCPUs (Intel Xeon).", "Together these used 2.6 vCPU-hours."]}}